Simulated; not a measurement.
{"formula": "Mg2Nb2O7", "space_group": "C2/m", "property": "orbital make-up of the electronic states", "method": {"name": "r²SCAN, with Löwdin's projections of the states", "program": "our DFT code", "known_error": "In our tests on 61 crystals, our DFT code and VASP agreed within 0.05 eV on a centre and 1 point on a share nine times in ten, but another choice of orbitals often changes a share by 10 to 60% of itself, and typically moves a centre by 0.1 eV, or by 0.3 for an early metal's d and 0.7 for a metal's p."}, "notes": ["Our DFT code projects the states on free atoms' orbitals, made orthogonal by Löwdin's method, and our own script averages over energy, so counts and shares are approximate.", "A shell's centre is the mean energy of the middle 80% of its filled states, over all its element's atoms, and its marks are the means around their 10% and 90% points. Its count includes its share of the bonds, so a formally empty shell has one too.", "What a shell has below the lowest energy that is counted, as in the 2s bands of N, O and F, is left out, so its count can be short.", "Energies are from the valence-band top, and states are counted down to −12 eV. A shell may have gaps between its marks, so its centre is a mean and needn't be a level. Weight in a distant band can pull a mark far out, and the centre too.", "The shares of the highest filled and the lowest empty state are means over any states that are degenerate with them. Those within 0.3 eV can differ, since a flatter band nearby can outweigh that state.", "The rest of the states lies in shells that aren't named, such as most elements' outer s, or in no orbital, as between the atoms. Most metals' empty p shells aren't projected on, so their neighbours' counts and shares take in part of that weight.", "The remaining notes are on the crystal's structure and ground state.", "In a wide-gap oxide of Ti, V, Nb, Ta, Mo or W, the gap in r²SCAN is typically 0 to 15% below the measured edge of absorption, by our tests."], "values": {"filled_shells": {"Nb 4d": {"electrons_per_atom": 2.6, "centre_eV": -3.38, "lower_mark_eV": -4.6, "upper_mark_eV": -1.8}, "O 2p": {"electrons_per_atom": 5.0, "centre_eV": -2.07, "lower_mark_eV": -4.1, "upper_mark_eV": -0.6}}, "shares_within_0.3_eV_of_the_valence_band_top_percent": {"O 2p": 96, "Nb 4d": 1, "the rest": 3}, "shares_within_0.3_eV_of_the_conduction_band_bottom_percent": {"Nb 4d": 74, "O 2p": 19, "the rest": 7}, "shares_of_the_highest_filled_state_percent": {"O 2p": 97, "the rest": 2}, "shares_of_the_lowest_empty_state_percent": {"Nb 4d": 74, "O 2p": 16, "the rest": 10}}, "structure": {"cell": {"a": 6.596, "b": 8.725, "c": 5.274, "beta": 102.08}, "sites": [["Mg", "4g", 0, 0.3156, 0], ["Nb", "4i", 0.2536, 0, 0.3903], ["O", "2c", 0, 0, 0.5], ["O", "4i", 0.4394, 0, 0.7283], ["O", "8j", 0.2218, 0.1759, 0.1985]], "relaxed_in": "r²SCAN", "starting_structure": "a calculated one from the Alexandria database"}, "ground_state": {"method": "r²SCAN", "program": "our DFT code", "energy_above_hull_meV_per_atom": 65, "magnetic_order": "none"}, "notes_on_the_results": {"notes": ["The remaining notes are on the crystal's structure and ground state.", "Another structure of this formula, one built by analogy with a form of Mg₂V₂O₇, in space group P-1, lies 20 meV per atom below the crystal."]}, "run_times": {"this_property": ["Our DFT code, r²SCAN single point with density of states (11 atoms, 5×5×5 k-mesh, 11×11×11 k-mesh for the density of states): 12 s on 16 vCPUs (AMD EPYC)."]}}